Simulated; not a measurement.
{"formula": "Mg5Te4S", "space_group": "P3m1", "property": "Pockels effect", "method": {"name": "r²SCAN perturbation theory for χ⁽²⁾, the Raman tensors and the Born charges, and r²SCAN+rVV10 finite displacements for the vibrations at Γ, in a clamped cell at 0 K and at low optical frequency", "program": "The DFT code, with our own scripts for combining those by Veithen, Gonze and Ghosez's formula", "known_error": "In our tests on ten bulk crystals with gaps over 1.5 eV in r²SCAN, a main entry was typically 16% from the measured one and 0.6 to 1.3 times it, but three or four times off against films of AlN and GaN, and other entries were rougher."}, "notes": ["r is in Voigt's notation, with x along a and z along c. Symmetry gives the entries that aren't listed, and all change sign in the inverted crystal.", "Each largest value is over all polarisations of the light and directions of the field. The field's sense, which isn't given, is the one that makes r positive, and its parts' signs follow that.", "A field E changes the refractive index n by −n³rE/2.", "The values leave out spin–orbit coupling.", "The remaining notes are on the crystal's structure and ground state.", "The gap in r²SCAN+rVV10 is typically 20 to 30% too narrow, by our tests.", "With spin–orbit coupling a gap in r²SCAN+rVV10 is usually too narrow, so it needn't be nearer the real one than the gap without."], "values": {"largest_r_pm_per_V": 0.94, "largest_n3r_pm_per_V": 10.1, "largest_n3r_over_the_permittivity_along_the_field_pm_per_V": 1.29, "of_the_largest_r": {"light_polarised": "along c", "field": "along c", "electrons_part_pm_per_V": -0.98, "ions_part_pm_per_V": 1.92, "clamped_permittivity_along_the_field": 7.77, "vibrations_that_give_most": [{"frequency_cm-1": 241, "part_pm_per_V": 1.72, "kinetic_energy": "85% on Mg and 11% on Te"}]}, "r_pm_per_V": {"r33": -0.94, "r13": -0.56, "r51": -0.34, "r22": 0.07}, "electrons_parts_pm_per_V": {"r33": 0.98, "r13": -0.66, "r51": -0.65, "r22": 0.05}, "ions_parts_pm_per_V": {"r33": -1.92, "r13": 0.1, "r51": 0.31, "r22": 0.02}, "refractive_indices_for_light_polarised": {"across c": 2.183, "along c": 2.206}}, "structure": {"cell": {"a": 4.452, "c": 36.175}, "sites": [["Mg", "1a", 0, 0, 0], ["Mg", "1a", 0, 0, 0.1863], ["Mg", "1a", 0, 0, 0.3727], ["Mg", "1a", 0, 0, 0.5818], ["Mg", "1a", 0, 0, 0.791], ["Mg", "1b", "1/3", "2/3", 0.0814], ["Mg", "1b", "1/3", "2/3", 0.2677], ["Mg", "1b", "1/3", "2/3", 0.4772], ["Mg", "1b", "1/3", "2/3", 0.6864], ["Mg", "1b", "1/3", "2/3", 0.8956], ["Te", "1a", 0, 0, 0.1091], ["Te", "1a", 0, 0, 0.2955], ["Te", "1a", 0, 0, 0.5046], ["Te", "1a", 0, 0, 0.7137], ["Te", "1a", 0, 0, 0.9228], ["Te", "1b", "1/3", "2/3", 0.4], ["Te", "1b", "1/3", "2/3", 0.6092], ["Te", "1b", "1/3", "2/3", 0.8183], ["S", "1b", "1/3", "2/3", 0.0144], ["S", "1b", "1/3", "2/3", 0.2007]], "relaxed_in": "r²SCAN+rVV10", "starting_structure": "a calculated one from the Alexandria database"}, "ground_state": {"method": "r²SCAN+rVV10", "program": "dft", "energy_above_hull_meV_per_atom": 50, "magnetic_order": "none"}, "notes_on_the_results": {"notes": ["The electrons' response keeps r²SCAN's own gap, which is about 2.2 eV on its k-mesh, though a mesh can miss the band edges. The cell is clamped, as above its acoustic resonances, so the part that a piezoelectric strain adds is left out.", "The product n³r is largest for about the same light and field as r.", "The ratio of n³r to the clamped permittivity along the field is largest for about the same light and field as r."]}, "run_times": {"this_property": ["r²SCAN DFPT Raman tensors and χ⁽²⁾ with their ground state (20 atoms, 25 k-points, 200-point k-mesh for the density and further k-points of its own for the field's response): 15 min on 16 vCPUs (Intel Xeon).", "r²SCAN+rVV10 finite-difference Γ-point phonons with their ground state (20 atoms, 36 k-points): 3.6 min on 16 vCPUs (AMD EPYC).", "r²SCAN DFPT permittivity and Born charges with their ground state (20 atoms, 36 k-points, further k-points of its own for the field's response): 85 s on 16 vCPUs (AMD EPYC).", "Together these used 5.3 vCPU-hours."]}}